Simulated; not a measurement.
{"formula": "AgMgGe2O6", "space_group": "C2/c", "property": "band gap", "method": {"name": "HSE06, without phonons or spin–orbit coupling", "program": "dft", "known_error": "We have no test on such magnets, and in our tests on 44 magnetic insulators of 3d metals HSE06 missed the measured gap by 0.7 eV on average."}, "notes": ["Whether the gap is direct is judged in the zone of the magnetic cell, which is twice as large as the crystal's primitive cell and folds its bands.", "The remaining notes are on the crystal's structure and ground state.", "r²SCAN can choose the wrong magnetic order, or give one to a crystal that really has none."], "structure": {"cell": {"a": 9.822, "b": 9.718, "c": 5.148, "beta": 101.56}, "sites": [["Ag", "4e", 0, 0.0961, 0.25], ["Mg", "4e", 0, 0.7248, 0.25], ["Ge", "8f", 0.1983, 0.4093, 0.2954], ["O", "8f", 0.1141, 0.279, 0.1097], ["O", "8f", 0.1203, 0.1099, 0.6416], ["O", "8f", 0.1485, 0.4336, 0.6102]], "relaxed_in": "r²SCAN", "starting_structure": "a calculated one from the Alexandria database"}, "values": {"band_gap_eV": 1.96, "gap_type": "direct", "least_direct_gap_eV": 1.96, "sizes_of_the_largest_moments_within_atomic_spheres_μB": {"Ag": 0.53, "O": 0.14}}, "ground_state": {"method": "r²SCAN", "program": "dft", "energy_above_hull_meV_per_atom": 85, "band_gap_eV": 0.66, "magnetic_order": "antiferromagnetic"}, "run_times": {"this_property": ["HSE06 single point with band energies (40 atoms, 16 k-points, bands at 8 k-points, spin-polarised): 50 s on 32 vCPUs (AMD EPYC)."]}}